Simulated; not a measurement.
{"formula": "Ba2ScO3F", "space_group": "I4mm", "property": "surface energy and band edges", "of": {"face": "(1 0 0)", "termination": "Ba2ScO3F, with Ba2ScO3F at 2.07 Å beneath it as cut"}, "method": {"name": "r²SCAN on a slab, with HSE06 for the band edges that are marked so", "program": "dft", "known_error": "In our tests on ten faces, ionisation energies were on average 0.4 eV off in HSE06 and 0.8 in r²SCAN, and up to 1.1 and 1.7 too low (MgO), and seven faces' affinities 0.3 and 0.4 eV off on average, and up to 0.9 and 1.2; the surface energy is untested."}, "notes": ["The band edges are the crystal's own, and leave out the face's states in the gap.", "The cut breaks 14.3 Ba–O (2.72 to 2.95 Å), 7.1 Ba–F (2.96 Å) and 3.6 Sc–O (2.09 Å) bonds per nm², for the two new faces together.", "The slab is bare and stoichiometric. A learned potential (PET-OMat) chose its cut and starting positions, from which r²SCAN relaxed it, with its middle held. A reconstruction may have been missed.", "The remaining notes are on the crystal's structure and ground state.", "The gap in r²SCAN is typically 20 to 30% too narrow, by our tests."], "caution": "Some of these results are doubtful; see the notes after them.", "structure": {"cell": {"a": 4.148, "c": 13.523}, "sites": [["Ba", "2a", 0, 0, 0], ["Ba", "2a", 0, 0, 0.275], ["Sc", "2a", 0, 0, 0.6258], ["O", "2a", 0, 0, 0.4764], ["O", "4b", 0, 0.5, 0.1447], ["F", "2a", 0, 0, 0.8036]], "relaxed_in": "r²SCAN", "starting_structure": "a calculated one from the Materials Project", "slab": {"atoms": 56, "thickness_A": 16.6, "surface_cell": {"a": 4.15, "b": 13.52, "gamma": 90.0}}}, "values": {"surface_energy_J_per_m2": 0.86, "ionisation_energy_eV": 4.08, "electron_affinity_eV": 0.06, "ionisation_energy_hse06_eV": 4.72, "electron_affinity_hse06_eV": -0.32, "gap_at_face_eV": 3.32, "empty_surface_states_below_conduction_bottom_eV": 0.7, "tensile_surface_stress_averaged_over_directions_N_per_m": 0.9, "outer_atoms_move_out_from_slab_middle_A": {"F": -0.31, "Sc": -0.12, "O": {"least": -0.43, "greatest": 0.05}, "Ba": {"least": -0.16, "greatest": -0.06}}}, "ground_state": {"method": "r²SCAN", "program": "dft", "energy_above_hull_meV_per_atom": 0, "magnetic_order": "none"}, "notes_on_the_results": {"notes": ["Those differ slightly, which adds to the error of any difference between the runs, and can by itself fail a check.", "The lowest of the face's empty states lies only 0.76 eV under the vacuum level, and so may reach well outside the face."]}, "run_times": {"this_property": ["The learned potential PET-OMat, first guess at the structure, which DFT may not use (7 atoms): 10 s on 4 vCPUs (AMD EPYC).", "The learned potential PET-OMat, screening and relaxations of candidate slabs, 4 runs (at most 128 atoms): from 38 s (1 face) to 3.3 min (12 faces) on 16 vCPUs (AMD EPYC), summing to 6.5 min.", "r²SCAN single point (21 atoms, 25 k-points, cell with vacuum): 37 s on 4 vCPUs (AMD EPYC).", "r²SCAN single point (21 atoms, 196 k-points, cell with vacuum): 46 s on 16 vCPUs (AMD EPYC).", "r²SCAN single point, 7 runs: from 10 s (7 atoms, 140 k-points) to 87 s (7 atoms, 1,960 k-points) on 4 vCPUs (AMD EPYC), summing to 3.9 min.", "r²SCAN single point, 5 runs: from 24 s (42 atoms, 15 k-points, cell with vacuum) to 5.2 min (63 atoms, 56 k-points, cell with vacuum) on 16 vCPUs (AMD EPYC), summing to 8.2 min.", "r²SCAN relaxation in a fixed cell, 2 runs (8 k-points, cell with vacuum, 5 steps): 27 s (35 atoms) and 33 s (56 atoms) on 16 vCPUs (AMD EPYC).", "r²SCAN single point with band energies (56 atoms, 10 k-points, bands at 21 k-points, cell with vacuum): 63 s on 16 vCPUs (AMD EPYC).", "r²SCAN single point with band energies (7 atoms, 75 k-points, bands at 1 k-point): 7 s on 4 vCPUs (AMD EPYC).", "HSE06 single point with band energies (7 atoms, 75 k-points, bands at 2 k-points): 8 s on 16 vCPUs (AMD EPYC).", "HSE06 single point (35 atoms, 3 k-points, cell with vacuum): 35 s on 16 vCPUs (AMD EPYC).", "Together these used 5.2 vCPU-hours.", "These runs were for 4 cuts of its faces together."]}}